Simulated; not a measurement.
{"subject": "A step of wet etching: the Si–Si bond of SiH(OH)–Si on an edge of a ten-atom cage cut from silicon and capped with H, as on a (100) face, attacked in water by OH⁻, with 3 further water molecules", "context": "The cluster is a free molecule that stands for one site of silicon, with no lattice to hold it. The etchant is met in TMAH, KOH and ammonia baths. Clusters and etchants are crossed systematically, so this needn't be a workable etch, and one step's rate isn't a film's etch rate.", "cluster_smiles": "O[SiH:1]1[SiH]2[SiH2][SiH]3[SiH2][SiH]([SiH2]2)[SiH2][SiH:2]1[SiH2]3", "etchant_smiles": "[OH-:3]", "numbered_atoms": "1 is the centre, 2 leaves it, and 3 or an atom like it attacks. Protons on N, O, S and halogens are free to move, so the names are of the starting forms.", "total_charge": -1, "method": {"search": "A learned potential (OrbMol-v2), with a correction for the solvent that we fitted to DFT, searched at random for the complexes, intermediates and saddles, with protons passing directly or by way of the other molecules. It kept only paths on which the named etchant breaks the named bond, though a water may bind the centre too, and which leave the cluster's other bonds whole. So an attack by another of the molecules, on another bond or on a capping group may be faster. Most of that search ran on a quicker network that we taught to copy the potential, which then refined the lowest. All structures are closed shells, so no path by way of radicals, or of the solid's own electrons and holes, was searched.", "structures_and_vibrations": "B3LYP-D4 in PySCF, in a C-PCM continuum of water with SMD's radii (but at least 2 Å for metals), then converged the lowest candidates, followed each saddle downhill to both its ends by relaxations in short steps, and gave the vibrations, by differences of its forces. Its basis is def2-SVP on H to F, and def2-TZVP on heavier atoms without the main groups' f functions, with diffuse functions on N, chalcogens and halogens. Every structure, vibration and energy here is from DFT or beyond. ", "energies": "Final energies are single points by PySCF, in the def2-TZVPD basis with density fitting, in SMD's continuum of water at 25 °C, with SMD18's radii for Br and I and at least 2 Å for each metal. Elements past Kr have def2's scalar-relativistic core potentials, and there is no other relativity, no spin–orbit coupling and no counterpoise correction. The second continuum is C-PCM, with 1.2 times the van der Waals radii (1.32 Å for H, and at least 2.4 Å for metals) and no surface tensions. The values in a vacuum are on the same structures. There most ions with two or more negative charges don't bind their last electrons, which only the basis holds in. CCSD(T) is a composite estimate of its basis limit in a vacuum, with ωB97M-V's solvation energy added: Hartree–Fock in quadruple zeta, MP2's correlation extrapolated from triple and quadruple zeta (both by PySCF), and Psi4's DLPNO-CCSD(T) less its local MP2 in triple zeta, with its normal cut-offs, but for a tight one on pairs and looser ones on triples. The bases are jun-cc-pV(n+d)Z for H, B to F and Al to Cl, cc-pwCVnZ for the d block, and aug-cc-pwCVnZ less its highest diffuse shell for the heavier p block, with core potentials from Cu on. The d block's outer cores and the heavier p block's d shells are correlated, and other cores are frozen. On 14 small reactions of ours, the local approximation was 0.014 eV (0.6% of their mean size) from canonical CCSD(T) on average, and at most 0.04 eV (3%), and bound every complex a little too weakly.", "charges_and_bond_orders": "Charges, Wiberg's bond orders (both in intrinsic atomic orbitals) and frontier levels are ωB97M-V's in SMD. Atoms are numbered by their lines in that point's own structure, and angles are in degrees.", "free_energies": "A free energy adds to each method's energy the zero-point and thermal terms of a rigid rotor and harmonic oscillator, with Grimme's free-rotor entropy for soft modes, at 1 mol/L. Each state is the lowest arrangement that was found for it, with no symmetry number or entropy of conformers, so values are for one bond. Changes of conformer and of hydrogen bonds, the moves of protons away from an intermediate's centre or within the reactants' and products' complexes, and a metal's uptake of water are all taken to be fast.", "barriers_and_rates": "The barrier is the largest rise in free energy along the path, from the separate reactants, their complex, or any intermediate that is reached before that rise's top. B3LYP-D4, with estimated thermal terms, judges which minima off the path are so reached. But where such a minimum seemed deep enough to raise the barrier, and its way in lay within about 30 kJ/mol of that top, ωB97M-V at 25 °C settles it for all methods. Every method's barrier is along the path that is lowest by ωB97M-V, which needn't be its own lowest. Rates are Eyring's, with no tunnelling or recrossing. The continuum is that of pure water at 25 °C at every temperature, which is a rough stand-in for a hot or concentrated bath, and its own entropy is counted in the energy. Bringing molecules together costs a gas's entropy here, so a barrier from the separate reactants probably grows too fast with temperature, by roughly 15 kJ/mol in 100 K, and these rates give no reliable activation energy."}, "known_errors": "These calculations missed their check against measurements, in every method. On 31 measured rates of molecules in water, ωB97M-V's barriers are 13 kJ/mol (17%) off on average, which is over a hundredfold in rate. It orders 49 of 53 clearly different pairs of molecules' rates rightly, but its differences are about as far off as the measured ones are large. Against 19 etch rates of Si, Ge and their compounds, each taken as one site's barrier, it's 27 kJ/mol (30%) off, and orders only 16 of 21 clear pairs rightly, so it doesn't predict selectivities. Its 22 activation energies are 30 kJ/mol (51%) too low on average. No molecule tested an oxidation, fluoride's attack on Si, or any bond of Si or Ge but Si–O, and nothing tested HfO₂, ZrO₂, a low-k film or any III–V compound but AlN. For Si–Si and Si–H bonds, ωB97M-V's barriers are 4 kJ/mol (5%) off on average against five etch rates of silicon, in baths with no oxidant. Water's own path also runs in such a bath, so a barrier above water's doesn't mean that this etchant slows the step. In our own tests, three new searches in place of the one, with an earlier and less thorough way of following them up, moved 102 barriers by 4 kJ/mol (6%) on average, 13 of them by over 10, and by at most 26. Converging and vibrating the structures again in a triple-zeta basis on every atom moved 21 smaller cases' barriers by 1.2 kJ/mol (1.4%) on average, and by at most 4. The forces leave out the grid's response. Adding it, on a finer grid, moved 34 structures' free energies by 0.3 kJ/mol on average (0.4% of a typical barrier), and by at most 3.", "separate_reactants": {"about": "The zero of every level is the cluster alone at 1 mol/L, and the etchant together with its waters at 1 mol/L, each in the continuum.", "cluster": {"centre": "Si2", "centre's_charge": 0.74, "centre's_neighbours": [{"atoms": "Si2–Si10", "group": "SiH(Si)(Si), which leaves", "length_ang": 2.351, "bond_order": 0.94, "charge": -0.02}, {"atoms": "Si2–O1", "group": "OH", "length_ang": 1.675, "bond_order": 0.75, "charge": -0.9, "hydrogen_bonds_accepted": 0, "angle_from_the_leaving_atom": 111}, {"atoms": "Si2–Si3", "group": "SiH(Si)(Si)", "length_ang": 2.344, "bond_order": 0.97, "charge": 0.01, "angle_from_the_leaving_atom": 110}, {"atoms": "Si2–H13", "group": "H", "length_ang": 1.492, "bond_order": 0.9, "charge": -0.15, "angle_from_the_leaving_atom": 109}], "highest_filled_eV": -9.195, "lowest_empty_eV": 0.374}, "etchant_with_its_waters": {"molecules": "OH⁻ + 3 H₂O", "highest_filled_eV": -9.85}}, "mechanism": "associative: the centre takes a new group, and the bond breaks afterwards", "lowest_path_found": [{"point": "the reactants' complex", "molecules": "Si₁₀H₁₅O⁻ + 4 H₂O", "free_energy_at_25_C_kJ_per_mol": {"ωB97M-V": -20.4, "PBE0-D3(BJ)": -22.4, "r²SCAN-D4": -25.4, "LC-ωPBE-D3(BJ)": -15.9, "ωB97M-V in C-PCM": -21.1}, "energy_without_thermal_terms_by_ωB97M-V_kJ_per_mol": -85.3, "centre": "Si2", "centre's_charge": 0.77, "centre's_neighbours": [{"atoms": "Si2–Si10", "group": "SiH(Si)(Si), which leaves", "length_ang": 2.363, "bond_order": 0.92, "charge": -0.03}, {"atoms": "Si2–O1", "group": "O", "length_ang": 1.617, "bond_order": 0.91, "charge": -1.01, "hydrogen_bonds_accepted": 3, "angle_from_the_leaving_atom": 113}, {"atoms": "Si2–Si3", "group": "SiH(Si)(Si)", "length_ang": 2.362, "bond_order": 0.92, "charge": -0.03, "angle_from_the_leaving_atom": 107}, {"atoms": "Si2–H17", "group": "H", "length_ang": 1.502, "bond_order": 0.88, "charge": -0.18, "angle_from_the_leaving_atom": 106}], "imaginary_modes_counted_as_real_per_cm": ["34i"]}, {"point": "saddle 1", "what": "Between the two ends of its descents, Si2–O13 forms and H16 moves from O13 to O1.", "unstable_mode_per_cm": "93i", "that_mode_mostly_changes": ["Si2–O13"], "free_energy_at_25_C_kJ_per_mol": {"ωB97M-V": 36.6, "PBE0-D3(BJ)": 43.5, "r²SCAN-D4": 34.7, "LC-ωPBE-D3(BJ)": 43.9, "ωB97M-V in C-PCM": 35.4}, "energy_without_thermal_terms_by_ωB97M-V_kJ_per_mol": -37.2, "centre": "Si2", "centre's_charge": 0.76, "centre's_neighbours": [{"atoms": "Si2–Si10", "group": "SiH(Si)(Si), which leaves", "length_ang": 2.343, "bond_order": 0.93, "charge": 0.0}, {"atoms": "Si2–O1", "group": "OH", "length_ang": 1.674, "bond_order": 0.75, "charge": -0.89, "hydrogen_bonds_accepted": 0, "angle_from_the_leaving_atom": 121}, {"atoms": "Si2–Si3", "group": "SiH(Si)(Si)", "length_ang": 2.343, "bond_order": 0.93, "charge": 0.0, "angle_from_the_leaving_atom": 111}, {"atoms": "Si2–O13", "group": "OH", "length_ang": 2.573, "bond_order": 0.12, "charge": -0.91, "hydrogen_bonds_accepted": 2, "angle_from_the_leaving_atom": 84}, {"atoms": "Si2–H17", "group": "H", "length_ang": 1.51, "bond_order": 0.85, "charge": -0.2, "angle_from_the_leaving_atom": 100}]}, {"point": "intermediate 1", "what": "an adduct", "molecules": "Si₁₀H₁₇O₂⁻ + 3 H₂O", "free_energy_at_25_C_kJ_per_mol": {"ωB97M-V": -1.1, "PBE0-D3(BJ)": 4.8, "r²SCAN-D4": 1.4, "LC-ωPBE-D3(BJ)": 15.9, "ωB97M-V in C-PCM": -4.1}, "energy_without_thermal_terms_by_ωB97M-V_kJ_per_mol": -76.3, "centre": "Si2", "centre's_charge": 0.99, "centre's_neighbours": [{"atoms": "Si2–Si10", "group": "SiH(Si)(Si), which leaves", "length_ang": 2.546, "bond_order": 0.68, "charge": -0.13}, {"atoms": "Si2–O1", "group": "OH", "length_ang": 1.713, "bond_order": 0.65, "charge": -0.87, "hydrogen_bonds_accepted": 1, "angle_from_the_leaving_atom": 86}, {"atoms": "Si2–Si3", "group": "SiH(Si)(Si)", "length_ang": 2.371, "bond_order": 0.88, "charge": -0.06, "angle_from_the_leaving_atom": 95}, {"atoms": "Si2–O12", "group": "OH", "length_ang": 1.791, "bond_order": 0.5, "charge": -0.92, "hydrogen_bonds_accepted": 1, "angle_from_the_leaving_atom": 171}, {"atoms": "Si2–H17", "group": "H", "length_ang": 1.503, "bond_order": 0.84, "charge": -0.21, "angle_from_the_leaving_atom": 84}], "imaginary_modes_counted_as_real_per_cm": ["16i"]}, {"point": "saddle 2", "what": "Between the two ends of its descents, Si2–Si10 breaks.", "unstable_mode_per_cm": "78i", "that_mode_mostly_changes": ["Si2–Si10", "Si2–O13"], "free_energy_at_25_C_kJ_per_mol": {"ωB97M-V": 17.3, "PBE0-D3(BJ)": 23.8, "r²SCAN-D4": 17.3, "LC-ωPBE-D3(BJ)": 32.8, "ωB97M-V in C-PCM": 15.3}, "energy_without_thermal_terms_by_ωB97M-V_kJ_per_mol": -61.3, "centre": "Si2", "centre's_charge": 0.94, "centre's_neighbours": [{"atoms": "Si2–Si10", "group": "SiH(Si)(Si), which leaves", "length_ang": 2.496, "bond_order": 0.75, "charge": -0.13}, {"atoms": "Si2–O1", "group": "OH", "length_ang": 1.736, "bond_order": 0.61, "charge": -0.95, "hydrogen_bonds_accepted": 0, "angle_from_the_leaving_atom": 155}, {"atoms": "Si2–Si3", "group": "SiH(Si)(Si)", "length_ang": 2.36, "bond_order": 0.89, "charge": -0.05, "angle_from_the_leaving_atom": 99}, {"atoms": "Si2–O13", "group": "OH", "length_ang": 1.784, "bond_order": 0.55, "charge": -0.84, "hydrogen_bonds_accepted": 2, "angle_from_the_leaving_atom": 89}, {"atoms": "Si2–H17", "group": "H", "length_ang": 1.525, "bond_order": 0.8, "charge": -0.23, "angle_from_the_leaving_atom": 83}]}, {"point": "intermediate 2", "what": "an intermediate with the bond broken and a new group on the centre", "molecules": "Si₁₀H₁₇O₂⁻ + 3 H₂O", "free_energy_at_25_C_kJ_per_mol": {"ωB97M-V": -25.0, "PBE0-D3(BJ)": -16.6, "r²SCAN-D4": -24.6, "LC-ωPBE-D3(BJ)": 3.7, "ωB97M-V in C-PCM": -32.6}, "energy_without_thermal_terms_by_ωB97M-V_kJ_per_mol": -98.8, "centre": "Si2", "centre's_charge": 1.25, "centre's_neighbours": [{"atoms": "Si2–Si10", "group": "SiH(Si)(Si), which leaves", "length_ang": 4.359, "bond_order": 0, "charge": -0.42}, {"atoms": "Si2–O1", "group": "OH", "length_ang": 1.646, "bond_order": 0.79, "charge": -0.93, "hydrogen_bonds_accepted": 0, "angle_from_the_leaving_atom": 116}, {"atoms": "Si2–Si3", "group": "SiH(Si)(Si)", "length_ang": 2.352, "bond_order": 0.91, "charge": -0.08, "angle_from_the_leaving_atom": 75}, {"atoms": "Si2–O14", "group": "OH", "length_ang": 1.659, "bond_order": 0.74, "charge": -0.89, "hydrogen_bonds_accepted": 1, "angle_from_the_leaving_atom": 41}, {"atoms": "Si2–H17", "group": "H", "length_ang": 1.485, "bond_order": 0.88, "charge": -0.19, "angle_from_the_leaving_atom": 135}]}, {"point": "saddle 3", "what": "Between the two ends of its descents, H35 moves from O14 to Si10.", "unstable_mode_per_cm": "1566i", "that_mode_mostly_changes": ["O14–H35", "Si10–H35"], "free_energy_at_25_C_kJ_per_mol": {"ωB97M-V": -8.6, "PBE0-D3(BJ)": -4.9, "r²SCAN-D4": -22.1, "LC-ωPBE-D3(BJ)": 12.6, "ωB97M-V in C-PCM": -13.8}, "energy_without_thermal_terms_by_ωB97M-V_kJ_per_mol": -69.2, "centre": "Si2", "centre's_charge": 1.25, "centre's_neighbours": [{"atoms": "Si2–Si10", "group": "SiH(Si)(Si), which leaves", "length_ang": 4.17, "bond_order": 0, "charge": -0.16}, {"atoms": "Si2–O1", "group": "OH", "length_ang": 1.66, "bond_order": 0.74, "charge": -0.94, "hydrogen_bonds_accepted": 0, "angle_from_the_leaving_atom": 109}, {"atoms": "Si2–Si3", "group": "SiH(Si)(Si)", "length_ang": 2.368, "bond_order": 0.87, "charge": -0.09, "angle_from_the_leaving_atom": 79}, {"atoms": "Si2–O14", "group": "OH", "length_ang": 1.619, "bond_order": 0.87, "charge": -1.0, "hydrogen_bonds_accepted": 1, "angle_from_the_leaving_atom": 40}, {"atoms": "Si2–H17", "group": "H", "length_ang": 1.493, "bond_order": 0.87, "charge": -0.2, "angle_from_the_leaving_atom": 143}], "other_changing_bonds": [{"atoms": "Si10–H35", "length_ang": 1.789, "bond_order": 0.6}, {"atoms": "O14–H35", "length_ang": 1.314, "bond_order": 0.33}]}, {"point": "the products' complex", "molecules": "Si₁₀H₁₇O₂⁻ + 3 H₂O", "free_energy_at_25_C_kJ_per_mol": {"ωB97M-V": -86.5, "PBE0-D3(BJ)": -63.2, "r²SCAN-D4": -81.7, "LC-ωPBE-D3(BJ)": -65.1, "ωB97M-V in C-PCM": -84.6}, "energy_without_thermal_terms_by_ωB97M-V_kJ_per_mol": -150.5, "centre": "Si2", "centre's_charge": 1.27, "centre's_neighbours": [{"atoms": "Si2–Si10", "group": "SiH₂(Si)(Si), which leaves", "length_ang": 6.78, "bond_order": 0, "charge": 0.21}, {"atoms": "Si2–O1", "group": "O", "length_ang": 1.6, "bond_order": 0.95, "charge": -1.08, "hydrogen_bonds_accepted": 2}, {"atoms": "Si2–Si3", "group": "SiH(Si)(Si)", "length_ang": 2.376, "bond_order": 0.83, "charge": -0.1}, {"atoms": "Si2–O14", "group": "OH", "length_ang": 1.672, "bond_order": 0.72, "charge": -0.94, "hydrogen_bonds_accepted": 0}, {"atoms": "Si2–H17", "group": "H", "length_ang": 1.496, "bond_order": 0.85, "charge": -0.22}]}], "barrier": {"at_25_C_kJ_per_mol": {"ωB97M-V": 57.0, "PBE0-D3(BJ)": 65.8, "r²SCAN-D4": 60.0, "LC-ωPBE-D3(BJ)": 59.9, "ωB97M-V in C-PCM": 56.5}, "range_over_the_methods_kJ_per_mol": 9.3, "that_range_as_percent_of_ωB97M-V's_barrier": 16, "by_ωB97M-V_it_runs": "from the reactants' complex to saddle 1", "its_parts_by_ωB97M-V_kJ_per_mol": {"energy_in_a_vacuum": 33.0, "the_continuum": 15.2, "zero_point_energy": 0.1, "thermal_enthalpy": -5.1, "minus_T_times_entropy": 13.8}, "the_same_rise_by_the_structures'_B3LYP-D4_kJ_per_mol": 72.4}, "rates": [{"celsius": 25, "barrier_by_ωB97M-V_kJ_per_mol": 57.0, "log10_of_the_rate_per_second_with_1_mol_per_L_of_etchant": {"ωB97M-V": 2.8, "PBE0-D3(BJ)": 1.3, "r²SCAN-D4": 2.3, "LC-ωPBE-D3(BJ)": 2.3, "ωB97M-V in C-PCM": 2.9}, "log10_of_the_dilute_rate_constant_from_the_separate_reactants_by_ωB97M-V_L_per_mol_s": 6.4}, {"celsius": 80, "barrier_by_ωB97M-V_kJ_per_mol": 58.8, "log10_of_the_rate_per_second_with_1_mol_per_L_of_etchant": {"ωB97M-V": 4.2, "PBE0-D3(BJ)": 2.9, "r²SCAN-D4": 3.7, "LC-ωPBE-D3(BJ)": 3.7, "ωB97M-V in C-PCM": 4.2}}], "another_path": {"mechanism": "direct: no adduct of the new group was found to lie on the path", "points": ["the reactants' complex", {"point": "saddle 4", "what": "Between the two ends of its descents, Si2–O13 forms, Si2–Si10 breaks and H33 moves from O13 to O15.", "unstable_mode_per_cm": "405i", "that_mode_mostly_changes": ["O15–H33", "O13–H33"], "free_energy_at_25_C_kJ_per_mol": {"ωB97M-V": 43.4, "PBE0-D3(BJ)": 43.7, "r²SCAN-D4": 36.7, "LC-ωPBE-D3(BJ)": 52.1, "ωB97M-V in C-PCM": 36.9}, "energy_without_thermal_terms_by_ωB97M-V_kJ_per_mol": -18.3, "centre": "Si2", "centre's_charge": 0.87, "centre's_neighbours": [{"atoms": "Si2–Si10", "group": "SiH(Si)(Si), which leaves", "length_ang": 2.445, "bond_order": 0.79, "charge": -0.08}, {"atoms": "Si2–O1", "group": "OH", "length_ang": 1.675, "bond_order": 0.73, "charge": -0.93, "hydrogen_bonds_accepted": 0, "angle_from_the_leaving_atom": 91}, {"atoms": "Si2–Si3", "group": "SiH(Si)(Si)", "length_ang": 2.356, "bond_order": 0.91, "charge": -0.02, "angle_from_the_leaving_atom": 100}, {"atoms": "Si2–O13", "group": "OH₂", "length_ang": 2.136, "bond_order": 0.27, "charge": -0.81, "hydrogen_bonds_accepted": 0, "angle_from_the_leaving_atom": 174}, {"atoms": "Si2–H17", "group": "H", "length_ang": 1.49, "bond_order": 0.87, "charge": -0.18, "angle_from_the_leaving_atom": 94}], "other_changing_bonds": [{"atoms": "O13–H33", "length_ang": 1.135, "bond_order": 0.51}, {"atoms": "O15–H33", "length_ang": 1.306, "bond_order": 0.35}]}, "intermediate 2", "saddle 3", "the products' complex"], "barrier_at_25_C_kJ_per_mol": {"ωB97M-V": 63.8, "PBE0-D3(BJ)": 66.1, "r²SCAN-D4": 62.1, "LC-ωPBE-D3(BJ)": 68.0, "ωB97M-V in C-PCM": 57.9}}, "net_reaction": {"about": "That bond's reaction with the neutral reagent, between separate molecules in the continuum with no explicit water, each at 1 mol/L but for water, which is pure. Against eight measured equilibria, ωB97M-V's net reactions are 28 kJ/mol (109%) too favourable for the four in which HF replaces a borate's OH, and 6 (47%) off on average for the rest.", "smiles": "O + O[SiH]1[SiH]2[SiH2][SiH]3[SiH2][SiH]([SiH2]2)[SiH2][SiH]1[SiH2]3 >> O[SiH](O)[SiH]1[SiH2][SiH]2[SiH2][SiH2][SiH2][SiH]([SiH2]2)[SiH2]1", "free_energy_at_25_C_kJ_per_mol": {"ωB97M-V": -61.0, "PBE0-D3(BJ)": -39.6, "r²SCAN-D4": -53.5, "LC-ωPBE-D3(BJ)": -46.1, "CCSD(T)": -51.1, "ωB97M-V in C-PCM": -61.1}, "energy_without_thermal_terms_by_ωB97M-V_kJ_per_mol": -86.3}, "starts_in_the_search": 9526, "series": ["A bond on an edge of a ten-atom cage cut from silicon and capped with H, as on a (100) face, in which what changes is the centre's groups", "SiH(OH)–Si on an edge of a ten-atom cage cut from silicon and capped with H, as on a (100) face with each etchant"], "structures_ang": {"the separate cluster": ["O -1.976 -3.058 0.695", "Si -0.884 -2.355 -0.363", "Si 1.015 -1.841 0.912", "Si 2.613 -0.806 -0.463", "Si 1.733 1.164 -1.385", "Si 1.101 2.618 0.346", "Si -0.516 1.591 1.704", "Si 0.389 -0.368 2.629", "Si -2.395 1.059 0.401", "Si -1.772 -0.402 -1.326", "Si -0.151 0.630 -2.676", "H -2.850 -3.300 0.350", "H -0.534 -3.320 -1.445", "H 1.585 -3.091 1.494", "H 3.022 -1.736 -1.552", "H 3.824 -0.490 0.345", "H 2.763 1.818 -2.243", "H 0.550 3.876 -0.231", "H 2.293 2.974 1.164", "H -0.912 2.523 2.800", "H 1.577 -0.027 3.460", "H -0.615 -1.022 3.514", "H -2.979 2.306 -0.166", "H -3.434 0.418 1.254", "H -2.968 -0.747 -2.151", "H -0.719 1.867 -3.280", "H 0.240 -0.282 -3.787"], "the reactants' complex": ["O -1.632 1.463 1.262", "Si -1.253 1.049 -0.254", "Si -1.711 -1.220 -0.724", "Si -1.305 -1.689 -2.988", "Si 0.943 -1.267 -3.508", "Si 2.297 -2.659 -2.191", "Si 1.914 -2.213 0.081", "Si -0.345 -2.627 0.564", "Si 2.432 0.037 0.505", "Si 1.025 1.426 -0.758", "Si 1.445 0.974 -3.024", "O -4.002 0.704 2.196", "O -0.944 3.912 1.966", "O -0.466 0.389 3.381", "O 0.953 2.788 3.705", "H -0.894 0.737 2.541", "H -2.025 1.839 -1.272", "H -3.140 -1.542 -0.423", "H -1.623 -3.114 -3.292", "H -2.181 -0.846 -3.850", "H 1.193 -1.545 -4.954", "H 3.733 -2.427 -2.518", "H 1.993 -4.087 -2.488", "H 2.781 -3.101 0.911", "H -0.589 -2.394 2.017", "H -0.653 -4.060 0.290", "H 2.289 0.316 1.961", "H 3.859 0.279 0.146", "H 1.393 2.849 -0.486", "H 0.615 1.861 -3.888", "H 2.873 1.242 -3.356", "H -1.260 2.996 1.693", "H -1.698 4.319 2.418", "H -3.841 -0.167 2.586", "H 0.026 -0.399 3.109", "H -3.110 0.988 1.839", "H 0.567 1.885 3.670", "H 0.340 3.302 3.134"], "saddle 1": ["O 0.556 2.637 1.428", "Si -0.425 1.400 0.870", "Si -0.925 1.204 -1.412", "Si 0.248 -0.452 -2.578", "Si 0.046 -2.504 -1.454", "Si -2.227 -3.097 -1.441", "Si -3.465 -1.458 -0.305", "Si -3.192 0.577 -1.451", "Si -2.672 -1.355 1.906", "Si -0.410 -0.705 1.901", "Si 0.768 -2.387 0.778", "O 2.843 2.819 -1.149", "O 1.962 0.776 0.140", "O 3.373 0.813 2.289", "O 4.003 3.410 1.364", "H 1.492 2.511 1.210", "H -1.731 1.951 1.390", "H -0.772 2.518 -2.107", "H -0.343 -0.623 -3.937", "H 1.682 -0.100 -2.767", "H 0.820 -3.555 -2.179", "H -2.722 -3.230 -2.841", "H -2.401 -4.419 -0.775", "H -4.908 -1.846 -0.305", "H -4.041 1.627 -0.819", "H -3.685 0.391 -2.846", "H -2.854 -2.699 2.525", "H -3.495 -0.392 2.691", "H 0.069 -0.604 3.313", "H 2.240 -2.182 0.842", "H 0.483 -3.707 1.414", "H 2.069 3.362 -1.357", "H 2.154 -0.030 -0.355", "H 2.466 1.977 -0.697", "H 2.796 0.731 1.443", "H 2.746 0.793 3.026", "H 3.625 3.310 0.461", "H 3.825 2.539 1.784"], "intermediate 1": ["O -1.970 -2.077 0.336", "Si -0.469 -1.723 1.082", "Si 1.384 -0.842 -0.106", "Si 0.996 0.687 -1.847", "Si 0.066 2.708 -1.106", "Si 1.568 3.692 0.405", "Si 1.908 2.241 2.217", "Si 2.837 0.255 1.387", "Si -0.167 1.727 3.177", "Si -1.476 0.555 1.611", "Si -1.936 2.203 0.001", "O 0.005 -3.432 0.827", "O -2.723 -1.099 -2.084", "O -0.072 -4.524 -1.695", "O -0.902 -2.552 -3.522", "H -2.055 -3.019 0.115", "H -0.259 -1.809 2.567", "H 2.223 -1.923 -0.722", "H 0.118 0.098 -2.897", "H 2.305 0.970 -2.510", "H -0.139 3.623 -2.269", "H 1.021 4.993 0.888", "H 2.862 3.988 -0.275", "H 2.845 2.875 3.194", "H 4.125 0.566 0.700", "H 3.172 -0.649 2.527", "H -0.784 2.991 3.684", "H 0.092 0.889 4.387", "H -2.789 0.395 2.339", "H -2.534 3.466 0.533", "H -2.900 1.710 -1.033", "H 0.842 -3.656 1.258", "H -2.654 -0.133 -2.119", "H -2.459 -1.346 -1.163", "H -0.347 -3.803 -2.304", "H -0.028 -4.108 -0.800", "H -0.161 -1.967 -3.740", "H -1.544 -1.970 -3.044"], "saddle 2": ["O 0.505 2.881 1.261", "Si 0.074 1.216 1.019", "Si -0.776 1.101 -1.179", "Si 0.249 -0.541 -2.511", "Si -0.196 -2.708 -1.724", "Si -2.518 -3.047 -1.726", "Si -3.548 -1.450 -0.349", "Si -3.084 0.675 -1.223", "Si -2.632 -1.592 1.805", "Si -0.328 -1.142 1.732", "Si 0.601 -2.898 0.474", "O 3.181 2.084 -1.153", "O 1.817 0.853 0.897", "O 3.593 1.995 2.639", "O 3.339 4.114 0.781", "H 1.382 3.172 0.961", "H -1.140 1.496 1.898", "H -0.575 2.399 -1.903", "H -0.223 -0.438 -3.924", "H 1.727 -0.336 -2.543", "H 0.444 -3.713 -2.627", "H -3.054 -2.948 -3.114", "H -2.830 -4.421 -1.234", "H -5.023 -1.689 -0.329", "H -3.817 1.707 -0.433", "H -3.607 0.754 -2.619", "H -2.943 -2.939 2.369", "H -3.337 -0.604 2.675", "H 0.139 -1.379 3.144", "H 2.091 -2.772 0.428", "H 0.316 -4.272 0.985", "H 2.552 2.238 -1.874", "H 2.018 -0.088 0.794", "H 2.667 1.590 -0.468", "H 2.927 1.528 2.076", "H 3.142 2.150 3.483", "H 3.354 3.529 -0.008", "H 3.516 3.493 1.520"], "intermediate 2": ["O 1.279 3.254 1.481", "Si 0.280 2.824 0.245", "Si -1.524 1.496 0.963", "Si -2.987 1.115 -0.844", "Si -2.927 -1.040 -1.764", "Si -3.179 -2.554 0.008", "Si -1.224 -2.498 1.299", "Si -1.047 -0.383 2.302", "Si 0.636 -2.924 -0.066", "Si 0.966 -1.103 -1.517", "Si -0.910 -1.443 -2.896", "O 3.545 0.122 0.554", "O 2.693 1.397 2.799", "O 1.115 2.145 -1.017", "O 3.873 2.446 -0.928", "H 2.897 2.439 -1.067", "H -0.245 4.116 -0.263", "H -2.265 2.427 1.873", "H -2.693 2.132 -1.896", "H -4.376 1.387 -0.370", "H -4.102 -1.156 -2.682", "H -4.377 -2.211 0.830", "H -3.393 -3.933 -0.520", "H -1.346 -3.487 2.416", "H 0.308 -0.230 2.904", "H -2.012 -0.329 3.441", "H 0.419 -4.278 -0.673", "H 1.795 -3.108 0.866", "H 2.006 -1.726 -2.434", "H -0.909 -0.504 -4.064", "H -1.055 -2.804 -3.511", "H 2.731 -0.188 0.106", "H 3.014 0.859 2.028", "H 2.100 0.805 3.286", "H 1.093 1.141 -1.104", "H 1.766 2.553 1.998", "H 4.254 2.327 -1.811", "H 3.800 0.915 0.024"], "saddle 3": ["O 1.274 2.851 1.771", "Si 0.293 2.811 0.432", "Si -1.707 1.668 0.979", "Si -3.078 1.175 -0.872", "Si -2.960 -1.007 -1.738", "Si -3.056 -2.555 0.021", "Si -1.186 -2.242 1.402", "Si -1.460 -0.158 2.439", "Si 0.792 -2.385 0.148", "Si 0.867 -0.793 -1.585", "Si -0.974 -1.371 -2.932", "O 4.269 0.130 0.423", "O 2.551 0.578 2.491", "O 1.022 2.224 -0.889", "O 3.665 2.288 -1.110", "H 2.664 2.312 -1.060", "H -0.075 4.245 0.236", "H -2.498 2.661 1.776", "H -2.785 2.148 -1.965", "H -4.497 1.412 -0.470", "H -4.152 -1.196 -2.621", "H -4.309 -2.385 0.812", "H -3.069 -3.940 -0.532", "H -1.192 -3.284 2.475", "H -0.322 0.103 3.367", "H -2.685 -0.243 3.288", "H 0.893 -3.798 -0.333", "H 1.929 -2.206 1.102", "H 2.066 -1.236 -2.395", "H -1.025 -0.524 -4.163", "H -0.995 -2.787 -3.412", "H 4.059 -0.675 -0.074", "H 3.160 0.350 1.741", "H 1.967 -0.189 2.586", "H 0.908 0.938 -1.136", "H 1.703 1.999 2.050", "H 3.871 2.200 -2.053", "H 4.073 0.879 -0.200"], "the products' complex": ["O 1.022 3.467 1.946", "Si 0.044 3.449 0.679", "Si -1.119 1.381 0.542", "Si -1.586 0.846 -1.694", "Si -2.533 -1.295 -1.993", "Si -2.886 -2.327 0.084", "Si -0.847 -2.482 1.235", "Si 0.128 -0.352 1.515", "Si 0.651 -3.768 -0.033", "Si 1.018 -2.670 -2.075", "Si -1.016 -2.575 -3.242", "O 2.694 1.624 -1.032", "O 0.141 2.686 4.310", "O 0.827 3.644 -0.785", "O 3.220 2.080 1.615", "H 2.388 2.635 1.781", "H -0.943 4.573 0.673", "H -2.430 1.397 1.262", "H -0.322 0.905 -2.481", "H -2.505 1.865 -2.277", "H -3.829 -1.190 -2.726", "H -3.858 -1.531 0.884", "H -3.467 -3.686 -0.110", "H -1.073 -3.127 2.562", "H 1.484 -0.395 0.904", "H 0.312 -0.095 2.971", "H 0.106 -5.127 -0.309", "H 1.932 -3.931 0.712", "H 2.069 -3.356 -2.877", "H -0.822 -1.960 -4.585", "H -1.518 -3.963 -3.444", "H 1.483 -1.282 -1.802", "H 2.277 0.752 -1.112", "H 0.464 2.996 3.410", "H 1.481 2.933 -0.994", "H 0.089 3.491 4.845", "H 3.962 2.694 1.724", "H 2.963 1.696 -0.080"], "saddle 4": ["O 1.027 -2.279 -0.476", "Si 1.495 -0.750 0.022", "Si 0.147 1.098 -0.540", "Si -2.105 0.428 -0.580", "Si -2.875 -0.139 1.561", "Si -2.661 1.736 2.957", "Si -0.406 2.370 3.099", "Si 0.353 2.904 0.948", "Si 0.892 0.570 3.850", "Si 0.714 -1.182 2.298", "Si -1.530 -1.861 2.411", "O -0.154 -2.579 -2.923", "O 2.371 -0.464 -1.905", "O 2.523 -0.872 -6.109", "O 1.039 -0.498 -3.949", "H 0.698 -2.387 -1.404", "H 2.911 -0.524 0.428", "H 0.442 1.652 -1.896", "H -2.945 1.529 -1.135", "H -2.265 -0.740 -1.494", "H -4.312 -0.542 1.493", "H -3.183 1.413 4.316", "H -3.474 2.869 2.429", "H -0.275 3.560 3.992", "H -0.428 4.055 0.406", "H 1.777 3.342 1.018", "H 0.454 0.175 5.222", "H 2.303 1.042 3.977", "H 1.502 -2.316 2.893", "H -1.759 -3.089 1.594", "H -1.986 -2.185 3.796", "H -1.072 -2.350 -2.713", "H 1.750 -0.458 -2.855", "H 3.070 -1.121 -2.046", "H 3.272 -0.263 -6.036", "H 0.502 0.308 -3.976", "H 1.965 -0.693 -5.291", "H 0.222 -1.758 -3.380"]}, "run_times": ["search by a learned potential (OrbMol-v2) plus a model of solvation (38 atoms): 941 s on 32 vCPUs (AMD EPYC).", "convergence of saddles, with the descents to their ends, by B3LYP-D4 in C-PCM water, in PySCF, 5 runs (38 atoms): 1,497 to 4,684 s each on 16 vCPUs (AMD EPYC).", "relaxation of the lowest candidates by B3LYP-D4 in C-PCM water, in PySCF, 7 runs (27 to 38 atoms): 204 to 1,630 s each on 16 vCPUs (AMD EPYC, Intel Xeon).", "vibrations by B3LYP-D4 in C-PCM water, in PySCF, 18 runs (27 to 38 atoms): 805 to 2,643 s each on 32 vCPUs (AMD EPYC, Intel Xeon).", "search by a learned potential (OrbMol-v2) plus a model of solvation, 3 runs (11 to 30 atoms): 56 to 339 s each on 16 vCPUs (AMD EPYC, Intel Xeon).", "relaxation of the lowest candidates by B3LYP-D4 in C-PCM water, in PySCF, 2 runs (3 to 11 atoms): 17 to 108 s each on 4 vCPUs (AMD EPYC).", "vibrations by B3LYP-D4 in C-PCM water, in PySCF, 2 runs (3 to 11 atoms): 7 to 101 s each on 4 vCPUs (AMD EPYC).", "search by a learned potential (OrbMol-v2) plus a model of solvation (3 atoms): 10 s on 4 vCPUs (AMD EPYC).", "def2-TZVPD single points in PySCF, in four functionals in SMD water, and in ωB97M-V also in C-PCM and a vacuum, 8 runs (38 atoms): 742 to 1,223 s each on 16 vCPUs (AMD EPYC, Intel Xeon).", "def2-TZVPD single points in PySCF, in four functionals in SMD water, and in ωB97M-V also in C-PCM and a vacuum, 2 runs (27 to 30 atoms): 688 to 955 s each on 8 vCPUs (AMD EPYC, Intel Xeon).", "def2-TZVPD single points in PySCF, in four functionals in SMD water, and in ωB97M-V also in C-PCM and a vacuum, 2 runs (3 to 11 atoms): 18 to 74 s each on 4 vCPUs (AMD EPYC)."]}